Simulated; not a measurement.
{"property": "binding of a point defect to a dislocation", "host": "SiC", "host_structure": "zinc-blende", "dislocation": "Lomer edge dislocation", "burgers_vector": "1/2⟨110⟩, 3.08 Å long", "line": "⟨110⟩", "glide_plane": "{001}", "core": "Si core", "form": "5/7 ring (rings as seen along the line)", "defect": "Cl in place of C", "series": ["Substitutes for C, and its vacancy, at the Lomer edge dislocation (Si core) in 3C-SiC, by defect", "Cl in place of C at the dislocations of 3C-SiC, by dislocation"], "definition": "The defect's energy in the perfect crystal less that at its best place found at the core, each over the same cell without it, so that a positive value means attraction. The defect is defined by the atoms added and removed, and may take any shape. The main value has the Fermi level at the middle of each method's own gap, and on each side the charge that HSE06 makes stable there, among those found. The cores' own bands keep their filling.", "cell": "A periodic cell of 560 atoms, 12.3 Å long along the line, has two straight dislocations of opposite sign. Each lies 15 Å from the nearest other, and the cell was strained to cancel its mean stress, except along the line. The two cores are chemically unlike. One dislocation takes the defect.", "method": "Plane-wave PAW DFT in our DFT code, at 0 K, with no vibrations or spin–orbit coupling. Every run has a cutoff of 330 eV (the middle of its fade, and below the program's default for many elements) and Gaussian smearing of 0.01 eV. r²SCAN relaxed the structures, at its own lattice. The values in HSE06 and a dielectric-dependent r²SCAN hybrid (15.3% exact exchange, which is 1/ε∞ in r²SCAN) are single points on those. Each supercell's energy follows our DFT code's search for lower electronic states, magnetic ones included. The reference is a perfect supercell of 576 atoms with the same length along the line. Forces are under 0.02 eV/Å, at the k-point (¼, ¼, ¼). Charged cells have Kumagai and Oba's correction, with r²SCAN's static permittivity (a mean of 9.8), and the two cells are aligned by the potential at the atoms farthest from the cores. A charge counts only where our own test finds its carriers bound to the defect, and not spread through the cell or along a core. A carrier that only a hybrid's own relaxation would trap is missed.", "search": "At the core the learned potential PET-MAD made 54 relaxations, from unlike sites and from random leaps. At each charge of the main search another learned potential relaxed 32 starts. DFT relaxed 19 structures: the lowest of those and some sites picked for their strain or bonding, and at other charges its own lowest and some with a bond opened. The perfect crystal was searched likewise, with 4 in DFT.", "known_errors": "This kind of calculation missed its small check against measurements. In Si, r²SCAN binds neutral O 44% and neutral B 90% more strongly than measured, and neutral Au 53% more weakly, though measurements average over sites. A weaker check of sites, mostly against images of nitride alloys, passed with 9 of 10: in eight cases in GaN, AlN and diamond (four from one experiment) r²SCAN puts the solute on the observed side of the core, as its size alone would, and in GaN it picks the dislocation that gathers more Al, but not the one that gathers more Mg. Binding energies in other hosts, and the charge levels, are unchecked. In 15 repeats, a cell with 1.8 times the atoms changed r²SCAN's binding by 0.025 eV (3%) on average, and by up to 0.08 eV (20%) for a charged dopant in GaAs. In 5, a longer line changed it by 0.016 eV (1%) on average. In 29 random cases, two searches from different seeds, one twice as wide and neither with exchanges of atoms, gave main values within 0.05 eV in 25. For a vacancy and an interstitial in SiC they differed by 0.6 and 0.7 eV (19 and 66%). In 6 cases the energy at some charge differed by over 0.1 eV, so the other charges and the levels are less sure. On 67 bindings in 14 semiconductors, r²SCAN in VASP differed by 0.024 eV (2%) on average, and at most by 0.18 eV (43%), for Cu in InP. That leaves out five in which VASP ended in another spin state, and those in which it gave no value. In 58 tests of r²SCAN, PBEsol and RPBE on small cells, these settings gave forces within 0.5% of those at 600 eV with the default cores.", "doubts": ["Some of these results are doubtful; see the notes after them."], "charge": {"at_the_core": 3, "in_the_perfect_crystal": 3}, "binding_energy_eV": {"r²SCAN": 3.55, "HSE06": 3.5, "dielectric-dependent r²SCAN hybrid": 3.66}, "by_charge": {"+3": {"r²SCAN at the core": "4 Si at 2.37–2.70 Å, 0.0 μB", "r²SCAN in the perfect crystal": "4 Si at 2.29 Å, 0.0 μB", "binding_eV": {"r²SCAN": 3.55, "HSE06": 3.5}}, "+2": {"r²SCAN at the core": "4 Si at 2.40–2.70 Å, 1.0 μB", "r²SCAN in the perfect crystal": "4 Si at 2.31 Å, 1.0 μB", "binding_eV": {"r²SCAN": 3.55, "HSE06": 3.5}}, "+1": {"r²SCAN at the core": "4 Si at 2.36–2.93 Å, 0.0 μB", "r²SCAN in the perfect crystal": "4 Si at 2.32–2.33 Å, 0.0 μB", "binding_eV": {"r²SCAN": 3.72, "HSE06": 3.78}}, "0": {"r²SCAN at the core": "2 Si at 2.19–2.64 Å, 1.0 μB, but not stable while the clean core is neutral, so the core itself may hold these carriers", "r²SCAN in the perfect crystal": "leaves electrons in a band"}, "−1": {"r²SCAN at the core": "2 Si at 2.19–2.68 Å, 0.0 μB, but not stable while the clean core is neutral, so the core itself may hold these carriers", "r²SCAN in the perfect crystal": "not calculated"}, "−3": {"r²SCAN at the core": "leaves electrons in a band", "r²SCAN in the perfect crystal": "not calculated"}}, "charge_levels": {"about": "Transitions between the charges that count, in eV above the perfect crystal's valence edge, so with no shallow, hydrogen-like ones. HSE06 has only the charges that r²SCAN makes stable, or nearly so, in or near its gap, at the core or in the crystal. The core's are given only within the window in which the clean core stays neutral, as judged by the clean array's bands and by opening a bond to trap two carriers.", "r²SCAN": {"crystal's_gap": 1.72, "in_the_perfect_crystal": {"+3/+2": 0.97, "+2/+1": 1.29}, "window": [0.34, 1.66], "at_the_core": {"+3/+2": 0.97, "+2/+1": 1.13}, "binding_eV_with_the_Fermi_level_at_the_window's_ends": [3.55, 3.72]}, "HSE06": {"crystal's_gap": 2.23, "in_the_perfect_crystal": {"+3/+2": 1.43, "+2/+1": 1.76}, "window": [0.34, 2.18], "at_the_core": {"+3/+2": 1.42, "+2/+1": 1.47}, "binding_eV_with_the_Fermi_level_at_the_window's_ends": [3.5, 3.78]}}, "by_place": {"about": "r²SCAN's binding at each unlike place that it relaxed, with the charge +1 there and in the perfect crystal. ", "columns": ["x from the core's middle (Å)", "y", "the clean site's volume (% over the crystal's)", "nearest atoms", "binding (eV)"], "rows": [[0.0, 0.1, 32.7, "4 Si at 2.36–2.93 Å", 3.72], [0.0, 1.1, 32.7, "4 Si at 2.43–2.72 Å", 3.6], [-2.3, -0.7, 4.3, "3 Si at 2.11–2.37 Å"], [-7.6, -7.2, 0.0, "4 Si at 2.24–2.37 Å", 0.11, "between the dislocations"], [0.0, -5.3, -8.3, "4 Si at 2.22–2.27 Å", -1.17]]}, "structures_in_r²SCAN": {"about": "Of the main states. Atoms are given in Å from the guest, with z along the line, and at the core y normal to {001}. The crystal's nearest neighbours are 1.89 Å apart. A Löwdin charge depends on its basis, and suits only a comparison of the two places.", "clean_core": {"period_ang": 3.08, "in_6.16_ang_of_line": {"rings_of_3_4_5_or_7_atoms": {"5": 4, "7": 4}, "atoms_without_their_four_usual_neighbours": {"Si bonded to 3 C and 1 Si": 4}}, "shortest_and_longest_bonds_ang": {"Si–C": [1.8, 2.18], "Si–Si": [2.3, 2.3]}, "least_and_greatest_bond_angle_deg": [97, 129]}, "at_the_core": {"ang_from_the_core's_middle": 1.1, "side": "away from the extra half-plane (stretched)", "clean_site's_Voronoi_volume_percent_over_the_crystal's": 32.7, "clean_site's_neighbours": {"Si": 4}, "electron's_potential_energy_at_the_clean_site_over_the_far_atoms'_eV": -0.85, "nearest_atoms": "4 Si at 2.37–2.70 Å", "ang_off_its_site": 0.11, "host_atoms_that_moved_over_0.3_bonds": 0, "Lowdin_charge_e": -0.04, "moment_added_to_the_cell_muB": 0.0, "charge_correction_eV": 0.82, "atoms": ["Cl 0.00 0.00 0.00", "Si 0.00 1.52 1.81", "Si 0.00 1.52 -1.81", "Si -2.47 -1.07 0.00", "Si 2.48 -1.07 0.00", "C 0.00 0.14 -3.08", "C 0.00 0.14 3.08", "C -1.60 2.51 1.55", "C -1.60 2.51 -1.55", "C 1.60 2.51 -1.55", "C 1.60 2.51 1.55"]}, "in_the_perfect_crystal": {"nearest_atoms": "4 Si at 2.29 Å", "ang_off_its_site": 0.0, "host_atoms_that_moved_over_0.3_bonds": 0, "Lowdin_charge_e": 0.15, "moment_added_to_the_cell_muB": 0.0, "charge_correction_eV": 0.86, "atoms": ["Cl 0.00 0.00 0.00", "Si -1.08 0.77 -1.86", "Si -1.08 0.77 1.86", "Si 0.00 -2.29 0.00", "Si 2.16 0.77 0.00", "C 0.00 0.00 3.10", "C 0.00 0.00 -3.10", "C 2.69 0.00 1.56", "C 0.90 -2.54 1.56", "C 2.69 0.00 -1.56", "C 0.90 -2.54 -1.56", "C 1.79 2.54 0.00", "C -1.80 -2.54 0.00", "C -2.70 0.00 -1.55", "C -0.90 2.54 1.55", "C -2.70 0.00 1.55", "C -0.90 2.54 -1.55"]}}, "notes_on_the_results": {"doubts": ["So whatever happens over about 5 Å from a core may owe more to the cell than to a lone dislocation."]}, "run_times": ["r²SCAN relaxation of the host alone in the dipole's cell, with a search for lower electronic states, in our DFT code (560 atoms): 261 s on 16 vCPUs (AMD EPYC).", "a search of a defect's sites and shapes, with the learned potential PET-MAD, 2 runs (560 to 576 atoms): 234 to 258 s each on 16 vCPUs (AMD EPYC, Intel Xeon).", "r²SCAN relaxation of the defect in the dipole's cell, with a search for lower electronic states, in our DFT code, 19 runs (560 atoms): 21 to 49 s each on one H100.", "relaxations with a learned potential, and not DFT, 11 runs (560 to 576 atoms): 4 to 13 s each on one shared H100.", "r²SCAN relaxation of the host after the guest has left, in the dipole's cell, with a search for lower electronic states, in our DFT code, 7 runs (560 atoms): 19 to 27 s each on one H100.", "HSE06 single point of the defect in the dipole's cell, with a search for lower electronic states, in our DFT code, 5 runs (560 atoms): 30 to 37 s each on one H100.", "HSE06 single point of the host alone in the dipole's cell, with a search for lower electronic states, in our DFT code (560 atoms): 32 s on one H100.", "r²SCAN relaxation of carriers that the clean core traps, in the dipole's cell, with a search for lower electronic states, in our DFT code, 2 runs (560 atoms): 277 to 365 s each on 16 vCPUs (AMD EPYC).", "dielectric-dependent r²SCAN hybrid single point of the defect in the dipole's cell, with a search for lower electronic states, in our DFT code (560 atoms): 39 s on one H100.", "dielectric-dependent r²SCAN hybrid single point of the host alone in the dipole's cell, with a search for lower electronic states, in our DFT code (560 atoms): 39 s on one H200.", "r²SCAN relaxation of the host alone in the perfect supercell, with a search for lower electronic states, in our DFT code (576 atoms): 245 s on 16 vCPUs (AMD EPYC).", "r²SCAN relaxation of the defect in the perfect supercell, with a search for lower electronic states, in our DFT code, 4 runs (576 atoms): 19 to 36 s each on one H100.", "HSE06 single point of the defect in the perfect supercell, with a search for lower electronic states, in our DFT code, 3 runs (576 atoms): 30 to 31 s each on one H100.", "HSE06 single point of the host alone in the perfect supercell, with a search for lower electronic states, in our DFT code (576 atoms): 29 s on one H200.", "dielectric-dependent r²SCAN hybrid single point of the defect in the perfect supercell, with a search for lower electronic states, in our DFT code (576 atoms): 39 s on one H100.", "dielectric-dependent r²SCAN hybrid single point of the host alone in the perfect supercell, with a search for lower electronic states, in our DFT code (576 atoms): 36 s on one H200."]}